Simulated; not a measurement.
{"formula": "La6Sb5Te", "space_group": "C2/m", "property": "surface energy and work function", "of": {"face": "(1 0 -1)", "termination": "La6Sb5Te, with La6Sb5Te at 3.26 Å beneath it as cut"}, "method": {"name": "r²SCAN+rVV10 on a slab", "program": "dft", "known_error": "In our r²SCAN tests, work functions were 0.2 eV too low on average and up to 0.7 (37 faces of 16 crystals), and five elements' mean surface energies within 21% of measurement; compounds' are untested."}, "notes": ["The surface stress is rough: in our test on one face of a metal, it went from 0.8 to 1.9 N/m with the mesh and the thickness.", "The cut breaks 7.8 La–Sb (3.22 to 3.26 Å) and 1.6 La–Te (3.30 Å) bonds per nm², for the two new faces together.", "The slab is bare and stoichiometric. A learned potential (PET-OMat) chose its cut and starting positions, from which r²SCAN+rVV10 relaxed it. A reconstruction may have been missed, and no other thickness was tried.", "The values leave out spin–orbit coupling."], "structure": {"cell": {"a": 7.986, "b": 13.818, "c": 7.986, "beta": 109.42}, "sites": [["La", "4i", 0.2462, 0, 0.7524], ["La", "8j", 0.2467, 0.1689, 0.2471], ["Sb", "2a", 0, 0, 0], ["Sb", "4g", 0, 0.3349, 0], ["Sb", "4h", 0, 0.167, 0.5], ["Te", "2d", 0, 0.5, 0.5]], "relaxed_in": "r²SCAN+rVV10", "starting_structure": "a calculated one from the Alexandria database", "slab": {"atoms": 48, "thickness_A": 13.0, "surface_cell": {"a": 9.23, "b": 13.82, "gamma": 90.0}}}, "values": {"surface_energy_J_per_m2": 0.67, "work_function_eV": 3.45, "tensile_surface_stress_averaged_over_directions_N_per_m": 0.9, "outer_atoms_move_out_from_slab_middle_A": {"La": -0.12, "Sb": 0.07, "Te": 0.09}}, "ground_state": {"method": "r²SCAN+rVV10", "program": "dft", "energy_above_hull_meV_per_atom": 0, "magnetic_order": "none"}, "run_times": {"this_property": ["The learned potential PET-OMat, first guess at the structure, which DFT may not use (12 atoms): 6 s on 4 vCPUs (AMD EPYC).", "The learned potential PET-OMat, screening and relaxations of candidate slabs, 3 runs (at most 112 atoms): from 18 s (1 face) to 2.8 min (17 faces) on 16 vCPUs, summing to 3.8 min.", "r²SCAN+rVV10 relaxation in a fixed cell, 3 runs (cell with vacuum, 4 steps): from 78 s (24 atoms, 25 k-points) to 2.1 min (48 atoms, 12 k-points) on 16 vCPUs (Intel Xeon), summing to 4.8 min.", "r²SCAN+rVV10 single point, 6 runs: from 86 s (12 atoms, 480 k-points) to 4.6 min (48 atoms, 30 k-points, cell with vacuum) on 16 vCPUs (Intel Xeon), summing to 16 min.", "Together these used 6.5 vCPU-hours.", "These runs were for 3 cuts of its faces together."]}}